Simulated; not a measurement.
{"formula": "DyMn6Sn6", "space_group": "P6/mmm", "property": "Bader charges", "method": {"name": "r²SCAN, with Bader's analysis of the density", "program": "our DFT code", "known_error": "In our tests on ten compounds of lanthanides with 4f in the core, our DFT code's charge on the lanthanide was 0.03 to 0.08 e higher than VASP's, and no other element's differed by more."}, "notes": ["Sites are numbered by element in the order of the structure's list, and are given only where an element's atoms differ by 0.05 e or more.", "A Bader charge is not an oxidation state: in a salt it's usually smaller, and in an alloy it also counts how the atoms share the space.", "Our own script averages the atoms' charges, and gives any maximum of the density on a bond between two like atoms of a non-metal or metalloid to those atoms.", "Electrons between the atoms, as in an electride, count as an atom's unless the density has a maximum there.", "The values leave out spin–orbit coupling.", "The remaining notes are on the crystal's structure and ground state.", "Dy is calculated as trivalent, with its 4f electrons held in the core, so their moment and levels are left out. Its PAW file is pslibrary's, regenerated with an added f projector that was set by agreement with VASP.", "The ground state's values with spin–orbit coupling are our DFT code's without it, plus the changes that VASP finds in r²SCAN, since our DFT code can't add it with our PAW files that hold 4f electrons in the core.", "r²SCAN can give a metal moments that are too large, or that the real one lacks, and can choose the wrong order.", "r²SCAN's large moments on Mn made several metals' volumes over 5% too large in our tests."], "caution": "The crystal's structure or ground state is in some doubt; see the notes after the results.", "values": {"mean_charges_e": {"Dy": 1.47, "Mn": 0.27, "Sn": -0.51}, "charges_of_unlike_sites_e": {"Sn1": -0.81, "Sn2": -0.27, "Sn3": -0.45}, "mean_basin_volumes_Å3": {"Dy": 17.6, "Mn": 14.3, "Sn": 24.5}}, "structure": {"cell": {"a": 5.649, "c": 9.076}, "sites": [["Dy", "1a", 0, 0, 0], ["Mn", "6i", 0.5, 0, 0.247], ["Sn", "2c", "1/3", "2/3", 0], ["Sn", "2d", "1/3", "2/3", 0.5], ["Sn", "2e", 0, 0, 0.3385]], "relaxed_in": "r²SCAN", "starting_structure": "a calculated one from the Materials Project"}, "ground_state": {"method": "r²SCAN", "program": "our DFT code", "energy_above_hull_meV_per_atom": 4, "magnetic_order_without_4f_moments": "antiferromagnetic", "kind_of_order_is_decided_in_this_method": false}, "notes_on_the_results": {"notes": ["The remaining notes are on the crystal's structure and ground state.", "The magnetic order is undecided, since the lowest states are too close to rank with confidence.", "In its magnetic order, a distortion strains the crystal by up to 0.5% and shifts atoms by up to 0.03 Å, which is averaged out in the structure that is given."]}, "run_times": {"this_property": ["Our DFT code, r²SCAN single point with Bader charges (26 atoms, 300 k-points, spin-polarised): 4.0 min on 16 vCPUs (AMD EPYC)."]}}